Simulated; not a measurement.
{"formula": "Y3Ni8Pd", "space_group": "R3m", "property": "plasma frequency and Fermi velocity", "method": {"name": "r²SCAN", "program": "The DFT code and BoltzTraP2 26.3.1", "known_error": "In our tests on 28 metals, its plasma frequencies missed the measured ones by 13% in the median and were mostly too high, most of all in the magnets Fe and FeSn, at 1.7 and 2.6 times the measured."}, "notes": ["BoltzTraP2 interpolated the bands from 132 irreducible k-points. The sums over the Fermi surface are at 300 K, without spin–orbit coupling. The plasma frequency is Drude's, unscreened. All electrons are taken to have one mean free path λ, which isn't calculated. Correlations that make electrons heavier are left out.", "These are the figures of the magnetic order that is given, and can change much with that order."], "caution": "The crystal's structure or ground state is in some doubt; see the notes after the results.", "values": {"plasma_frequency_eV": 2.42, "rms_fermi_velocity_1e5_m_per_s": 1.91, "resistivity_times_mean_free_path_1e-16_ohm_m2": 18.6, "lowest_plasma_frequency_eV": 2.29, "highest_plasma_frequency_eV": 2.48, "resistivity_times_mean_free_path_along_best_axis_1e-16_ohm_m2": 18.0, "resistivity_times_mean_free_path_along_worst_axis_1e-16_ohm_m2": 20.0, "spin_polarisation_of_current_percent": 8}, "structure": {"cell": {"a": 4.947, "c": 24.354}, "sites": [["Y", "3a", 0, 0, 0], ["Y", "3a", 0, 0, 0.1308], ["Y", "3a", 0, 0, 0.5189], ["Ni", "3a", 0, 0, 0.3201], ["Ni", "3a", 0, 0, 0.82], ["Ni", "9b", 0.1676, 0.8324, 0.4026], ["Ni", "9b", 0.1687, 0.8313, 0.9037], ["Pd", "3a", 0, 0, 0.6381]], "relaxed_in": "r²SCAN", "starting_structure": "a calculated one from the Alexandria database"}, "ground_state": {"method": "r²SCAN", "program": "dft", "energy_above_hull_meV_per_atom": 55, "magnetic_order": "ferromagnetic"}, "notes_on_the_results": {"notes": ["The plasma frequency is 2.48 eV in the ab plane and 2.29 along c, with a root mean square of 2.42.", "The resistivity times λ is 18.0 × 10⁻¹⁶ Ω m² in the ab plane and 20.0 along c, with a harmonic mean of 18.6.", "The mean plasma frequency is 1.78 eV for the majority spin and 1.64 eV for the minority spin, which add in squares. In these sums the two spins have 0.21 and 0.68 states per eV and atom, with root-mean-square velocities of 2.90 and 1.48 × 10⁵ m/s. With one relaxation time, the current's spin polarisation is 8%, in favour of the majority spin.", "The remaining notes are on the crystal's structure and ground state.", "DFT often gives a metal weak moments that the real one lacks, so this one's may not be real."]}, "run_times": {"this_property": ["r²SCAN single point with band energies, 3 runs (12 atoms, 500 k-points, spin-polarised): from 56 s (bands at 58 k-points) to 3.4 min (bands at 320 k-points) on 16 vCPUs (Intel Xeon), summing to 6.2 min.", "BoltzTraP2, band interpolation and Boltzmann transport, 2 runs (12 atoms, 18 bands): 8 s (58 irreducible k-points) and 8 s (132 irreducible k-points) on 4 vCPUs (AMD EPYC).", "Together these used 1.7 vCPU-hours."]}}